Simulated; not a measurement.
{"formula": "EuGa2Se4", "space_group": "Cccm", "property": "orbital make-up of the electronic states", "method": {"name": "r²SCAN+rVV10, with Löwdin's projections of the states", "program": "our DFT code", "known_error": "In our tests on 61 crystals, our DFT code and VASP agreed within 0.05 eV on a centre and 1 point on a share nine times in ten, but another choice of orbitals often changes a share by 10 to 60% of itself, and typically moves a centre by 0.1 eV, or by 0.3 for an early metal's d and 0.7 for a metal's p."}, "notes": ["Our DFT code projects the states on free atoms' orbitals, made orthogonal by Löwdin's method, and our own script averages over energy, so counts and shares are approximate.", "A shell's centre is the mean energy of the middle 80% of its filled states, over all its element's atoms, and its marks are the means around their 10% and 90% points. Its count includes its share of the bonds, so a formally empty shell has one too.", "Energies are from the valence-band top, and states are counted down to −12 eV, or −17 for Eu 5d, Ga 4s, Ga 4p and Se 4p. A shell may have gaps between its marks, so its centre is a mean and needn't be a level. Weight in a distant band can pull a mark far out, and the centre too.", "The shares of the highest filled and the lowest empty state are means over any states that are degenerate with them. Those within 0.3 eV can differ, since a flatter band nearby can outweigh that state.", "The rest of the states lies in shells that aren't named, such as most elements' outer s, or in no orbital, as between the atoms. Most metals' empty p shells aren't projected on, so their neighbours' counts and shares take in part of that weight.", "The d shell of Eu is wide enough to take in part of the neighbours' states, so its weight in the filled states can be too high.", "These states are calculated without spin–orbit coupling, which would split Eu 4f and Se 4p.", "The remaining notes are on the crystal's structure and ground state.", "A real form can lie above another if it is made at high pressure or temperature. DFT can also misrank two forms, as r²SCAN puts rutile above anatase, and hcp Co above bcc.", "r²SCAN can make the volume of a compound of divalent Eu 5% too small.", "r²SCAN puts europium's filled 4f states too high, so the real gap may be much wider than r²SCAN's.", "r²SCAN+rVV10 can choose the wrong magnetic order, or give one to a crystal that really has none."], "caution": "The crystal's structure or ground state is in some doubt; see the notes after the results.", "structure": {"cell": {"a": 6.267, "b": 10.717, "c": 10.775}, "sites": [["Eu", "4a", 0, 0, 0.25], ["Ga", "8l", 0.0014, 0.2615, 0], ["Se", "8k", 0.25, 0.25, 0.1717], ["Se", "8l", 0.2337, 0.9213, 0]], "relaxed_in": "r²SCAN+rVV10", "starting_structure": "a calculated one from the Materials Project"}, "values": {"filled_shells": {"Eu 5d": {"electrons_per_atom": 1.2, "centre_eV": null, "lower_mark_eV": null, "upper_mark_eV": -2.7}, "Eu 4f": {"electrons_per_atom": 7.0, "centre_eV": -0.07, "lower_mark_eV": -0.1, "upper_mark_eV": 0.0}, "Ga 4s": {"electrons_per_atom": 1.0, "centre_eV": -8.5, "lower_mark_eV": -15.0, "upper_mark_eV": -5.6}, "Ga 4p": {"electrons_per_atom": 1.7, "centre_eV": null, "lower_mark_eV": null, "upper_mark_eV": -3.3}, "Se 4p": {"electrons_per_atom": 4.5, "centre_eV": -3.93, "lower_mark_eV": -6.8, "upper_mark_eV": -2.6}}, "shares_within_0.3_eV_of_the_valence_band_top_percent": {"Eu 4f": 98, "Se 4p": 1}, "shares_within_0.3_eV_of_the_conduction_band_bottom_percent": {"Ga 4s": 46, "Se 4p": 27, "Eu 5d": 20, "Eu 4f": 1, "Ga 4p": 1, "the rest": 4}, "shares_of_the_highest_filled_state_percent": {"Eu 4f": 95, "Se 4p": 4}, "shares_of_the_lowest_empty_state_percent": {"Ga 4s": 49, "Se 4p": 26, "Eu 5d": 21, "the rest": 4}}, "ground_state": {"method": "r²SCAN+rVV10", "program": "our DFT code", "energy_above_hull_meV_per_atom": 7, "magnetic_order": "antiferromagnetic", "kind_of_order_is_decided_in_this_method": false}, "notes_on_the_results": {"notes": ["Part of Eu 5d lies far down, among the s bands, which pull its lower mark down to −14.3 eV, and can pull its centre too, which comes out at −5.67 eV, so neither is given as a value.", "Part of Ga 4p lies far down, among the s bands, which pull its lower mark down to −14.5 eV, and can pull its centre too, which comes out at −7.30 eV, so neither is given as a value.", "The remaining notes are on the crystal's structure and ground state.", "The crystal lies 7 meV per atom above another structure of this formula, a measured one (COD 1537039) in space group Fddd.", "The magnetic order is undecided, since the lowest states are too close to rank with confidence."]}, "run_times": {"this_property": ["Our DFT code, r²SCAN+rVV10 single point with density of states (28 atoms, 96 k-points, 324-point k-mesh for the density of states, spin-polarised): 4.9 min on 16 vCPUs (AMD EPYC)."]}}